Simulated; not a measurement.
{"series": "A free film of ZrO2, 6 layers of cations thick, with 4 in each, at its crystal's own lattice, doped with 1 × (2 Lu for Zr and 1 O vacancy) in the cell", "what_changes": "the phase and its face", "about": "These values are gathered from the members' own records, and the series may have further members that aren't given here. A pair of members is compared in the methods that have both. The methods disagree on it if two put it in opposite orders, each by more than any stated margin, and it's otherwise too close to tell if one is within that margin. Signs are counted likewise. A percentage is null where the mean size is within the margin. Agreement between methods doesn't show that they're right.", "quantities": [{"quantity": "the segregation energy from the middle to the top layer, in eV for each atom of the first-named dopant", "methods_and_checks": ["Single points, in VASP unless another code is named, on r²SCAN+rVV10 structures that the learned potential PET-MAD searched, at 0 K with static nuclei. One-shot HSE06 is HSE06's energy and levels on r²SCAN+rVV10's orbitals, without self-consistency. Each member is in the lowest form that was found to keep its phase and its dopants' depth, and their sites in those needn't be alike. r²SCAN+rVV10's segregation energies, against 4 estimated from annealed surfaces (Y in ZrO2 and Al2O3, Ca in MgO and Mg in Al2O3): 143% off on average (our mark is 50%), and 3 are too large in size; 4 of 4 have the right sign. This missed our marks. Their trends across dopants, and the solution energies, are unchecked. A search with twice the effort, from another seed, found a lower form, by over 0.05 eV a cell, in 3 of 35 of the dopants' depths that keep their phase. The largest gain was 1.05 eV a cell, or 70% of their mean solution energy."], "members": [{"member": "monoclinic (P2₁/c), (-111)", "note": "Its record lists doubts. With the dopants in the second layer, the O vacancy has ended at or partly at the top face, so the values there include its own segregation.", "r²SCAN+rVV10": -0.799, "r²SCAN": -0.741, "PBEsol": -0.718, "LDA": -0.785, "one-shot HSE06": -0.735}, {"member": "monoclinic (P2₁/c), (001)", "note": "Its record lists doubts. With the dopants in the second layer, the O vacancy has ended at or partly at the top face, so the values there include its own segregation.", "r²SCAN+rVV10": -0.407, "r²SCAN": -0.384, "PBEsol": -0.369, "LDA": -0.462, "one-shot HSE06": -0.375}, {"member": "polar orthorhombic (Pca2₁), (001), with 2 × (OH⁻ added on the polarisation's positive face and H⁺ added on its negative one)", "note": "Its record lists doubts. With the dopants in the middle, the bonds of a face's layer change by 0.49 Å, though the film passes our mark, so the values that count from it include that rearrangement. Its top is the polarisation's negative face.", "r²SCAN+rVV10": -0.133, "r²SCAN": -0.107, "PBEsol": -0.101, "LDA": -0.149, "one-shot HSE06": -0.141}, {"member": "polar orthorhombic (Pca2₁), (100)", "note": "Its record lists doubts. With the dopants in the middle, the bonds of a face's layer change by 0.34 Å, though the film passes our mark, so the values that count from it include that rearrangement.", "r²SCAN+rVV10": -0.278, "r²SCAN": -0.236, "PBEsol": -0.258, "LDA": -0.354, "one-shot HSE06": -0.254}, {"member": "tetragonal (P4₂/nmc), (101)", "note": "Its record lists doubts.", "r²SCAN+rVV10": -0.4, "r²SCAN": -0.394, "PBEsol": -0.337, "LDA": -0.324, "one-shot HSE06": -0.402}], "agreement": {"margin": 0.03, "all methods": {"on_each_member's_sign": {"agree": 5, "disagree": 0}, "on_each_pair's_order": {"agree": 8, "disagree": 0, "too_close_to_tell": 2}}, "r²SCAN against r²SCAN+rVV10": {"on_each_member's_sign": {"agree": 5, "disagree": 0}, "on_each_pair's_order": {"agree": 9, "disagree": 0, "too_close_to_tell": 1}, "mean_difference": 0.031, "mean_absolute_difference_as_percent_of_the_mean_size": 7.7, "mean_absolute_difference_in_changes_between_members_as_percent_of_their_mean_size": 8.4}, "PBEsol against r²SCAN+rVV10": {"on_each_member's_sign": {"agree": 5, "disagree": 0}, "on_each_pair's_order": {"agree": 9, "disagree": 0, "too_close_to_tell": 1}, "mean_difference": 0.0468, "mean_absolute_difference_as_percent_of_the_mean_size": 11.6, "mean_absolute_difference_in_changes_between_members_as_percent_of_their_mean_size": 10.5}, "LDA against r²SCAN+rVV10": {"on_each_member's_sign": {"agree": 5, "disagree": 0}, "on_each_pair's_order": {"agree": 8, "disagree": 0, "too_close_to_tell": 2}, "mean_difference": -0.0114, "mean_absolute_difference_as_percent_of_the_mean_size": 11.8, "mean_absolute_difference_in_changes_between_members_as_percent_of_their_mean_size": 25.5}, "one-shot HSE06 against r²SCAN+rVV10": {"on_each_member's_sign": {"agree": 5, "disagree": 0}, "on_each_pair's_order": {"agree": 9, "disagree": 0, "too_close_to_tell": 1}, "mean_difference": 0.022, "mean_absolute_difference_as_percent_of_the_mean_size": 6.4, "mean_absolute_difference_in_changes_between_members_as_percent_of_their_mean_size": 12.2}}}, {"quantity": "the segregation energy from the middle to the second layer, in eV for each atom of the first-named dopant", "methods_and_checks": ["Single points, in VASP unless another code is named, on r²SCAN+rVV10 structures that the learned potential PET-MAD searched, at 0 K with static nuclei. One-shot HSE06 is HSE06's energy and levels on r²SCAN+rVV10's orbitals, without self-consistency. Each member is in the lowest form that was found to keep its phase and its dopants' depth, and their sites in those needn't be alike. r²SCAN+rVV10's segregation energies, against 4 estimated from annealed surfaces (Y in ZrO2 and Al2O3, Ca in MgO and Mg in Al2O3): 143% off on average (our mark is 50%), and 3 are too large in size; 4 of 4 have the right sign. This missed our marks. Their trends across dopants, and the solution energies, are unchecked. A search with twice the effort, from another seed, found a lower form, by over 0.05 eV a cell, in 3 of 35 of the dopants' depths that keep their phase. The largest gain was 1.05 eV a cell, or 70% of their mean solution energy."], "members": [{"member": "monoclinic (P2₁/c), (-111)", "note": "Its record lists doubts. With the dopants in the second layer, the O vacancy has ended at or partly at the top face, so the values there include its own segregation.", "r²SCAN+rVV10": -0.569, "r²SCAN": -0.501, "PBEsol": -0.509, "LDA": -0.626, "one-shot HSE06": -0.49}, {"member": "monoclinic (P2₁/c), (001)", "note": "Its record lists doubts. With the dopants in the second layer, the O vacancy has ended at or partly at the top face, so the values there include its own segregation.", "r²SCAN+rVV10": -0.413, "r²SCAN": -0.442, "PBEsol": -0.383, "LDA": -0.372, "one-shot HSE06": -0.506}, {"member": "polar orthorhombic (Pca2₁), (100)", "note": "Its record lists doubts. With the dopants in the middle, the bonds of a face's layer change by 0.34 Å, though the film passes our mark, so the values that count from it include that rearrangement.", "r²SCAN+rVV10": -0.212, "r²SCAN": -0.228, "PBEsol": -0.302, "LDA": -0.263, "one-shot HSE06": -0.32}, {"member": "tetragonal (P4₂/nmc), (101)", "note": "Its record lists doubts.", "r²SCAN+rVV10": -0.45, "r²SCAN": -0.452, "PBEsol": -0.417, "LDA": -0.414, "one-shot HSE06": -0.449}], "agreement": {"margin": 0.03, "all methods": {"on_each_member's_sign": {"agree": 4, "disagree": 0}, "on_each_pair's_order": {"agree": 4, "disagree": 1, "too_close_to_tell": 1}}, "r²SCAN against r²SCAN+rVV10": {"on_each_member's_sign": {"agree": 4, "disagree": 0}, "on_each_pair's_order": {"agree": 5, "disagree": 0, "too_close_to_tell": 1}, "mean_difference": 0.00525, "mean_absolute_difference_as_percent_of_the_mean_size": 7.0, "mean_absolute_difference_in_changes_between_members_as_percent_of_their_mean_size": 27.5}, "PBEsol against r²SCAN+rVV10": {"on_each_member's_sign": {"agree": 4, "disagree": 0}, "on_each_pair's_order": {"agree": 6, "disagree": 0}, "mean_difference": 0.00825, "mean_absolute_difference_as_percent_of_the_mean_size": 13.0, "mean_absolute_difference_in_changes_between_members_as_percent_of_their_mean_size": 40.9}, "LDA against r²SCAN+rVV10": {"on_each_member's_sign": {"agree": 4, "disagree": 0}, "on_each_pair's_order": {"agree": 6, "disagree": 0}, "mean_difference": -0.00775, "mean_absolute_difference_as_percent_of_the_mean_size": 11.3, "mean_absolute_difference_in_changes_between_members_as_percent_of_their_mean_size": 34.4}, "one-shot HSE06 against r²SCAN+rVV10": {"on_each_member's_sign": {"agree": 4, "disagree": 0}, "on_each_pair's_order": {"agree": 4, "disagree": 1, "too_close_to_tell": 1}, "mean_difference": -0.0303, "mean_absolute_difference_as_percent_of_the_mean_size": 17.1, "mean_absolute_difference_in_changes_between_members_as_percent_of_their_mean_size": 59.1}}}, {"quantity": "the segregation energy from the second to the top layer, in eV for each atom of the first-named dopant", "methods_and_checks": ["Single points, in VASP unless another code is named, on r²SCAN+rVV10 structures that the learned potential PET-MAD searched, at 0 K with static nuclei. One-shot HSE06 is HSE06's energy and levels on r²SCAN+rVV10's orbitals, without self-consistency. Each member is in the lowest form that was found to keep its phase and its dopants' depth, and their sites in those needn't be alike. r²SCAN+rVV10's segregation energies, against 4 estimated from annealed surfaces (Y in ZrO2 and Al2O3, Ca in MgO and Mg in Al2O3): 143% off on average (our mark is 50%), and 3 are too large in size; 4 of 4 have the right sign. This missed our marks. Their trends across dopants, and the solution energies, are unchecked. A search with twice the effort, from another seed, found a lower form, by over 0.05 eV a cell, in 3 of 35 of the dopants' depths that keep their phase. The largest gain was 1.05 eV a cell, or 70% of their mean solution energy."], "members": [{"member": "monoclinic (P2₁/c), (-111)", "note": "Its record lists doubts. With the dopants in the second layer, the O vacancy has ended at or partly at the top face, so the values there include its own segregation.", "r²SCAN+rVV10": -0.23, "r²SCAN": -0.239, "PBEsol": -0.208, "LDA": -0.159, "one-shot HSE06": -0.245}, {"member": "monoclinic (P2₁/c), (001)", "note": "Its record lists doubts. With the dopants in the second layer, the O vacancy has ended at or partly at the top face, so the values there include its own segregation.", "r²SCAN+rVV10": 0.006, "r²SCAN": 0.058, "PBEsol": 0.014, "LDA": -0.09, "one-shot HSE06": 0.131}, {"member": "polar orthorhombic (Pca2₁), (100)", "note": "Its record lists doubts. With the dopants in the middle, the bonds of a face's layer change by 0.34 Å, though the film passes our mark, so the values that count from it include that rearrangement.", "r²SCAN+rVV10": -0.066, "r²SCAN": -0.007, "PBEsol": 0.044, "LDA": -0.091, "one-shot HSE06": 0.067}, {"member": "tetragonal (P4₂/nmc), (101)", "note": "Its record lists doubts.", "r²SCAN+rVV10": 0.05, "r²SCAN": 0.058, "PBEsol": 0.08, "LDA": 0.089, "one-shot HSE06": 0.047}], "agreement": {"margin": 0.03, "all methods": {"on_each_member's_sign": {"agree": 2, "disagree": 2}, "on_each_pair's_order": {"agree": 3, "disagree": 1, "too_close_to_tell": 2}}, "r²SCAN against r²SCAN+rVV10": {"on_each_member's_sign": {"agree": 2, "disagree": 0, "too_close_to_tell": 2}, "on_each_pair's_order": {"agree": 5, "disagree": 0, "too_close_to_tell": 1}, "mean_difference": 0.0275, "mean_absolute_difference_as_percent_of_the_mean_size": 36.4, "mean_absolute_difference_in_changes_between_members_as_percent_of_their_mean_size": 27.2}, "PBEsol against r²SCAN+rVV10": {"on_each_member's_sign": {"agree": 2, "disagree": 1, "too_close_to_tell": 1}, "on_each_pair's_order": {"agree": 5, "disagree": 0, "too_close_to_tell": 1}, "mean_difference": 0.0425, "mean_absolute_difference_as_percent_of_the_mean_size": 48.3, "mean_absolute_difference_in_changes_between_members_as_percent_of_their_mean_size": 34.4}, "LDA against r²SCAN+rVV10": {"on_each_member's_sign": {"agree": 3, "disagree": 0, "too_close_to_tell": 1}, "on_each_pair's_order": {"agree": 5, "disagree": 0, "too_close_to_tell": 1}, "mean_difference": -0.00275, "mean_absolute_difference_as_percent_of_the_mean_size": 65.6, "mean_absolute_difference_in_changes_between_members_as_percent_of_their_mean_size": 62.0}, "one-shot HSE06 against r²SCAN+rVV10": {"on_each_member's_sign": {"agree": 2, "disagree": 1, "too_close_to_tell": 1}, "on_each_pair's_order": {"agree": 4, "disagree": 1, "too_close_to_tell": 1}, "mean_difference": 0.06, "mean_absolute_difference_as_percent_of_the_mean_size": 78.4, "mean_absolute_difference_in_changes_between_members_as_percent_of_their_mean_size": 62.7}}}, {"quantity": "the solution energy in the middle, against the dopants' and the host's own compounds, in eV for each atom of the first-named dopant", "methods_and_checks": ["Single points, in VASP unless another code is named, on r²SCAN+rVV10 structures that the learned potential PET-MAD searched, at 0 K with static nuclei. One-shot HSE06 is HSE06's energy and levels on r²SCAN+rVV10's orbitals, without self-consistency. Each member is in the lowest form that was found to keep its phase and its dopants' depth, and their sites in those needn't be alike. r²SCAN+rVV10's segregation energies, against 4 estimated from annealed surfaces (Y in ZrO2 and Al2O3, Ca in MgO and Mg in Al2O3): 143% off on average (our mark is 50%), and 3 are too large in size; 4 of 4 have the right sign. This missed our marks. Their trends across dopants, and the solution energies, are unchecked. A search with twice the effort, from another seed, found a lower form, by over 0.05 eV a cell, in 3 of 35 of the dopants' depths that keep their phase. The largest gain was 1.05 eV a cell, or 70% of their mean solution energy."], "members": [{"member": "monoclinic (P2₁/c), (-111)", "note": "Its record lists doubts. With the dopants in the second layer, the O vacancy has ended at or partly at the top face, so the values there include its own segregation.", "r²SCAN+rVV10": 0.737, "r²SCAN": 0.695, "PBEsol": 0.653, "LDA": 0.699, "one-shot HSE06": 0.645}, {"member": "monoclinic (P2₁/c), (001)", "note": "Its record lists doubts. With the dopants in the second layer, the O vacancy has ended at or partly at the top face, so the values there include its own segregation.", "r²SCAN+rVV10": 0.521, "r²SCAN": 0.558, "PBEsol": 0.475, "LDA": 0.421, "one-shot HSE06": 0.572}, {"member": "polar orthorhombic (Pca2₁), (001), with 2 × (OH⁻ added on the polarisation's positive face and H⁺ added on its negative one)", "note": "Its record lists doubts. With the dopants in the middle, the bonds of a face's layer change by 0.49 Å, though the film passes our mark, so the values that count from it include that rearrangement. Its top is the polarisation's negative face.", "r²SCAN+rVV10": -0.016, "r²SCAN": -0.056, "PBEsol": -0.093, "LDA": -0.06, "one-shot HSE06": -0.109}, {"member": "polar orthorhombic (Pca2₁), (100)", "note": "Its record lists doubts. With the dopants in the middle, the bonds of a face's layer change by 0.34 Å, though the film passes our mark, so the values that count from it include that rearrangement.", "r²SCAN+rVV10": 0.581, "r²SCAN": 0.573, "PBEsol": 0.473, "LDA": 0.434, "one-shot HSE06": 0.538}, {"member": "tetragonal (P4₂/nmc), (101)", "note": "Its record lists doubts.", "r²SCAN+rVV10": 0.035, "r²SCAN": 0.011, "PBEsol": -0.05, "LDA": -0.026, "one-shot HSE06": -0.064}], "agreement": {"margin": 0.03, "all methods": {"on_each_member's_sign": {"agree": 3, "disagree": 1, "too_close_to_tell": 1}, "on_each_pair's_order": {"agree": 9, "disagree": 1}}, "r²SCAN against r²SCAN+rVV10": {"on_each_member's_sign": {"agree": 3, "disagree": 0, "too_close_to_tell": 2}, "on_each_pair's_order": {"agree": 9, "disagree": 0, "too_close_to_tell": 1}, "mean_difference": -0.0154, "mean_absolute_difference_as_percent_of_the_mean_size": 8.0, "mean_absolute_difference_in_changes_between_members_as_percent_of_their_mean_size": 9.3}, "PBEsol against r²SCAN+rVV10": {"on_each_member's_sign": {"agree": 3, "disagree": 1, "too_close_to_tell": 1}, "on_each_pair's_order": {"agree": 9, "disagree": 0, "too_close_to_tell": 1}, "mean_difference": -0.08, "mean_absolute_difference_as_percent_of_the_mean_size": 21.2, "mean_absolute_difference_in_changes_between_members_as_percent_of_their_mean_size": 6.4}, "LDA against r²SCAN+rVV10": {"on_each_member's_sign": {"agree": 3, "disagree": 0, "too_close_to_tell": 2}, "on_each_pair's_order": {"agree": 9, "disagree": 0, "too_close_to_tell": 1}, "mean_difference": -0.078, "mean_absolute_difference_as_percent_of_the_mean_size": 20.6, "mean_absolute_difference_in_changes_between_members_as_percent_of_their_mean_size": 13.4}, "one-shot HSE06 against r²SCAN+rVV10": {"on_each_member's_sign": {"agree": 3, "disagree": 1, "too_close_to_tell": 1}, "on_each_pair's_order": {"agree": 9, "disagree": 1}, "mean_difference": -0.0552, "mean_absolute_difference_as_percent_of_the_mean_size": 20.0, "mean_absolute_difference_in_changes_between_members_as_percent_of_their_mean_size": 17.1}}}, {"quantity": "the solution energy in the top layer, against the dopants' and the host's own compounds, in eV for each atom of the first-named dopant", "methods_and_checks": ["Single points, in VASP unless another code is named, on r²SCAN+rVV10 structures that the learned potential PET-MAD searched, at 0 K with static nuclei. One-shot HSE06 is HSE06's energy and levels on r²SCAN+rVV10's orbitals, without self-consistency. Each member is in the lowest form that was found to keep its phase and its dopants' depth, and their sites in those needn't be alike. r²SCAN+rVV10's segregation energies, against 4 estimated from annealed surfaces (Y in ZrO2 and Al2O3, Ca in MgO and Mg in Al2O3): 143% off on average (our mark is 50%), and 3 are too large in size; 4 of 4 have the right sign. This missed our marks. Their trends across dopants, and the solution energies, are unchecked. A search with twice the effort, from another seed, found a lower form, by over 0.05 eV a cell, in 3 of 35 of the dopants' depths that keep their phase. The largest gain was 1.05 eV a cell, or 70% of their mean solution energy."], "members": [{"member": "monoclinic (P2₁/c), (-111)", "note": "Its record lists doubts. With the dopants in the second layer, the O vacancy has ended at or partly at the top face, so the values there include its own segregation.", "r²SCAN+rVV10": -0.062, "r²SCAN": -0.045, "PBEsol": -0.064, "LDA": -0.086, "one-shot HSE06": -0.091}, {"member": "monoclinic (P2₁/c), (001)", "note": "Its record lists doubts. With the dopants in the second layer, the O vacancy has ended at or partly at the top face, so the values there include its own segregation.", "r²SCAN+rVV10": 0.114, "r²SCAN": 0.175, "PBEsol": 0.107, "LDA": -0.042, "one-shot HSE06": 0.197}, {"member": "polar orthorhombic (Pca2₁), (001), with 2 × (OH⁻ added on the polarisation's positive face and H⁺ added on its negative one)", "note": "Its record lists doubts. With the dopants in the middle, the bonds of a face's layer change by 0.49 Å, though the film passes our mark, so the values that count from it include that rearrangement. Its top is the polarisation's negative face.", "r²SCAN+rVV10": -0.149, "r²SCAN": -0.162, "PBEsol": -0.194, "LDA": -0.209, "one-shot HSE06": -0.25}, {"member": "polar orthorhombic (Pca2₁), (100)", "note": "Its record lists doubts. With the dopants in the middle, the bonds of a face's layer change by 0.34 Å, though the film passes our mark, so the values that count from it include that rearrangement.", "r²SCAN+rVV10": 0.302, "r²SCAN": 0.337, "PBEsol": 0.215, "LDA": 0.08, "one-shot HSE06": 0.285}, {"member": "tetragonal (P4₂/nmc), (101)", "note": "Its record lists doubts.", "r²SCAN+rVV10": -0.365, "r²SCAN": -0.383, "PBEsol": -0.387, "LDA": -0.35, "one-shot HSE06": -0.466}], "agreement": {"margin": 0.03, "all methods": {"on_each_member's_sign": {"agree": 4, "disagree": 1}, "on_each_pair's_order": {"agree": 10, "disagree": 0}}, "r²SCAN against r²SCAN+rVV10": {"on_each_member's_sign": {"agree": 5, "disagree": 0}, "on_each_pair's_order": {"agree": 10, "disagree": 0}, "mean_difference": 0.0164, "mean_absolute_difference_as_percent_of_the_mean_size": 14.5, "mean_absolute_difference_in_changes_between_members_as_percent_of_their_mean_size": 12.9}, "PBEsol against r²SCAN+rVV10": {"on_each_member's_sign": {"agree": 5, "disagree": 0}, "on_each_pair's_order": {"agree": 10, "disagree": 0}, "mean_difference": -0.0326, "mean_absolute_difference_as_percent_of_the_mean_size": 16.4, "mean_absolute_difference_in_changes_between_members_as_percent_of_their_mean_size": 13.0}, "LDA against r²SCAN+rVV10": {"on_each_member's_sign": {"agree": 4, "disagree": 1}, "on_each_pair's_order": {"agree": 10, "disagree": 0}, "mean_difference": -0.0894, "mean_absolute_difference_as_percent_of_the_mean_size": 48.1, "mean_absolute_difference_in_changes_between_members_as_percent_of_their_mean_size": 37.9}, "one-shot HSE06 against r²SCAN+rVV10": {"on_each_member's_sign": {"agree": 5, "disagree": 0}, "on_each_pair's_order": {"agree": 10, "disagree": 0}, "mean_difference": -0.033, "mean_absolute_difference_as_percent_of_the_mean_size": 33.4, "mean_absolute_difference_in_changes_between_members_as_percent_of_their_mean_size": 28.3}}}, {"quantity": "the change in the top's vacuum level over the bottom's, with the dopants in the top layer, in eV", "methods_and_checks": [{"for": ["monoclinic (P2₁/c), (-111)", "monoclinic (P2₁/c), (001)", "polar orthorhombic (Pca2₁), (100)", "tetragonal (P4₂/nmc), (101)"], "about": "Single points, in VASP unless another code is named, on r²SCAN+rVV10 structures that the learned potential PET-MAD searched, at 0 K with static nuclei. One-shot HSE06 is HSE06's energy and levels on r²SCAN+rVV10's orbitals, without self-consistency. Each member is in the lowest form that was found to keep its phase and its dopants' depth, and their sites in those needn't be alike. It hasn't been checked against measurements. A search with twice the effort, from another seed, found a lower form, by over 0.05 eV a cell, in 3 of 35 of the dopants' depths that keep their phase. The largest gain was 1.05 eV a cell, or 70% of their mean solution energy. A doped film often has several nearly tied forms, and which is lowest can change the vacuum's step by 1 eV, or as much as its whole size."}, {"for": ["polar orthorhombic (Pca2₁), (001), with 2 × (OH⁻ added on the polarisation's positive face and H⁺ added on its negative one)"], "about": "Single points, in VASP unless another code is named, on r²SCAN+rVV10 structures that the learned potential PET-MAD searched, at 0 K with static nuclei. One-shot HSE06 is HSE06's energy and levels on r²SCAN+rVV10's orbitals, without self-consistency. Each member is in the lowest form that was found to keep its phase and its dopants' depth, and their sites in those needn't be alike. It hasn't been checked against measurements. A search with twice the effort, from another seed, found a lower form, by over 0.05 eV a cell, in 3 of 35 of the dopants' depths that keep their phase. The largest gain was 1.05 eV a cell, or 70% of their mean solution energy. With hydrogen on the faces, the levels depend on which of several nearly tied arrangements is lowest. In 33 of our first 94 watered films with several forms, those within 0.1 eV of each other differed by over 0.5 eV in the vacuum's step, and by up to 1.9 eV, or 30% of an ionisation energy. A doped film often has several nearly tied forms, and which is lowest can change the vacuum's step by 1 eV, or as much as its whole size."}], "members": [{"member": "monoclinic (P2₁/c), (-111)", "note": "Its record lists doubts. With the dopants in the second layer, the O vacancy has ended at or partly at the top face, so the values there include its own segregation.", "r²SCAN+rVV10": -0.78, "r²SCAN": -0.79, "PBEsol": -0.77, "LDA": -0.76}, {"member": "monoclinic (P2₁/c), (001)", "note": "Its record lists doubts. With the dopants in the second layer, the O vacancy has ended at or partly at the top face, so the values there include its own segregation. "}, {"member": "polar orthorhombic (Pca2₁), (001), with 2 × (OH⁻ added on the polarisation's positive face and H⁺ added on its negative one)", "note": "Its record lists doubts. With the dopants in the middle, the bonds of a face's layer change by 0.49 Å, though the film passes our mark, so the values that count from it include that rearrangement. Its top is the polarisation's negative face.", "PBEsol": 0.76, "LDA": 0.78}, {"member": "polar orthorhombic (Pca2₁), (100)", "note": "Its record lists doubts. With the dopants in the middle, the bonds of a face's layer change by 0.34 Å, though the film passes our mark, so the values that count from it include that rearrangement.", "r²SCAN+rVV10": -0.55, "r²SCAN": -0.55, "PBEsol": -0.53, "LDA": -0.52}, {"member": "tetragonal (P4₂/nmc), (101)", "note": "Its record lists doubts.", "r²SCAN+rVV10": -0.3, "r²SCAN": -0.3, "PBEsol": -0.33, "LDA": -0.32}]}]}